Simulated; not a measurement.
{"formula": "NpFeCoP2", "space_group": "I-4m2", "property": "orbital make-up of the electronic states", "method": {"name": "r²SCAN, with Löwdin's projections of the states", "program": "our DFT code", "known_error": "In our tests on 61 crystals, our DFT code and VASP agreed within 0.05 eV on a centre and 1 point on a share nine times in ten, but another choice of orbitals often changes a share by 10 to 60% of itself, and typically moves a centre by 0.1 eV, or by 0.3 for an early metal's d and 0.7 for a metal's p."}, "notes": ["Our DFT code projects the states on free atoms' orbitals, made orthogonal by Löwdin's method, and our own script averages over energy, so counts and shares are approximate.", "A shell's centre is the mean energy of the middle 80% of its filled states, over all its element's atoms, and its marks are the means around their 10% and 90% points. Its count includes its share of the bonds, so a formally empty shell has one too.", "Energies are from the Fermi level, and states are counted down to −12 eV, or −17 for Np 6d and P 3p. A shell may have gaps between its marks, so its centre is a mean and needn't be a level. Weight in a distant band can pull a mark far out, and the centre too.", "In reality the 5f states of Np are much changed by spin–orbit coupling and by correlation, which are left out, so their figures are only a rough guide.", "Densities of states are of both spins, and are converged to about 5%, except beside narrow peaks and in dips. Those at the Fermi level are averaged over about 0.1 eV, so beside a steep edge they take in its tail.", "The rest of the states lies in shells that aren't named, such as most elements' outer s, or in no orbital, as between the atoms. Most metals' empty p shells aren't projected on, so their neighbours' counts and shares take in part of that weight.", "The d shell of Np is wide enough to take in part of the neighbours' states, so its weight in the filled states and at the Fermi level can be too high.", "The remaining notes are on the crystal's structure and ground state.", "A partly filled 5f shell has several states in r²SCAN, and a calculation can end in one that is up to 0.1 eV per atom above the lowest, with another gap and another ranking of the magnetic orders. In our tests, r²SCAN's volumes for metals with moments on uranium, plutonium or americium ran from 6% too small to 15% too large.", "The ground state's moments on neptunium are the spins alone, without the orbital moments that spin–orbit coupling brings. The real moments on neptunium, and their order, may be quite different, and in many such metals they vanish.", "DFT can miss strong correlation in the 5f bands of neptunium, so the real states at the Fermi level may be quite different.", "r²SCAN can give a metal moments that are too large, or that the real one lacks, and can choose the wrong order."], "caution": "The crystal's structure or ground state is in some doubt; see the notes after the results.", "values": {"filled_shells": {"Np 6d": {"electrons_per_atom": 2.5, "centre_eV": null, "lower_mark_eV": null, "upper_mark_eV": -0.7}, "Np 5f": {"electrons_per_atom": 4.2, "centre_eV": -1.02, "lower_mark_eV": -2.2, "upper_mark_eV": -0.5}, "Fe 3d": {"electrons_per_atom": 7.1, "centre_eV": -2.21, "lower_mark_eV": -5.0, "upper_mark_eV": -0.7}, "Co 3d": {"electrons_per_atom": 8.0, "centre_eV": -2.5, "lower_mark_eV": -5.0, "upper_mark_eV": -1.0}, "P 3p": {"electrons_per_atom": 3.5, "centre_eV": -4.88, "lower_mark_eV": -6.6, "upper_mark_eV": -2.6}}, "states_at_the_fermi_level_per_eV_per_atom": 0.33, "mean_states_per_eV_per_atom_in_ranges_from_the_fermi_level": {"−1.5 to 0 eV": 1.31, "−0.3 to 0 eV": 0.42, "0 to 0.3 eV": 0.39, "0 to 1.5 eV": 1.05}, "shares_at_the_fermi_level_percent": {"Np 5f": 26, "Fe 3d": 24, "Np 6d": 15, "Co 3d": 14, "P 3p": 13, "the rest": 8}, "states_at_the_fermi_level_per_eV_per_atom_of_its_element": {"Np 6d": 0.25, "Np 5f": 0.43, "Fe 3d": 0.41, "Co 3d": 0.24, "P 3p": 0.11}}, "structure": {"cell": {"a": 3.676, "c": 10.867}, "sites": [["Np", "2a", 0, 0, 0], ["Fe", "2c", 0, 0.5, 0.25], ["Co", "2d", 0, 0.5, 0.75], ["P", "4e", 0, 0, 0.3572]], "relaxed_in": "r²SCAN", "starting_structure": "a calculated one from the Alexandria database"}, "ground_state": {"method": "r²SCAN", "program": "our DFT code", "energy_above_hull_meV_per_atom": 0, "magnetic_order": "antiferromagnetic"}, "notes_on_the_results": {"notes": ["Part of Np 6d lies far down, among the s bands, which pull its lower mark down to −10.7 eV, and can pull its centre too, which comes out at −3.87 eV, so neither is given as a value.", "Within 1.5 eV of the Fermi level the density of states, per eV and atom and averaged over about 0.1 eV, is highest (2.49) at −1.05 eV. It stays above half of that from −1.63 to −0.73 eV, which reaches beyond those 1.5 eV. Within 1.5 eV of the Fermi level it is lowest (0.33) at the Fermi level.", "The remaining notes are on the crystal's structure and ground state.", "In its magnetic order, a distortion strains the crystal by up to 0.2%, which is averaged out in the structure that is given."]}, "run_times": {"this_property": ["Our DFT code, r²SCAN single point with density of states (10 atoms, 400 k-points, 1,944-point k-mesh for the density of states, spin-polarised): 4.3 min on 16 vCPUs (Intel Xeon)."]}}